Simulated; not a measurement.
{"title": "The resistivity that dilute Ti adds to Mo", "method": "Plane-wave PAW DFT in our DFT code, at 570 eV with a Fermi–Dirac smearing of 0.1 eV. In a small cell of 64 sites, r²SCAN relaxed each defect from one or more shaken starts with no symmetry, and the lowest end was searched for lower electronic and magnetic states in each functional but LAK, which is run without spin, and only where r²SCAN finds no moment. A moment that gains under 0.01 eV is dropped. That form, and up to two within 0.2 eV of it, were then relaxed with their symmetry held in a large cell of 216 sites at the crystal's own lattice, which chose between them. The resistivity is that of a lone defect in the infinite metal, to all orders in the large cell's self-consistent potential (on 4×4×4 k-points), and is averaged over its equivalent sites and orientations. One at.% is one defect for each 100 of the crystal's atoms. PBEsol, RPBE and LAK take the same structure, scaled to their own volume of the crystal. It's the cold, dilute limit, with no phonons, clusters or Kondo effect, and with no spin–orbit coupling unless that is named.", "our tests": "In our r²SCAN tests on about ten symmetric defects in six good metals, a denser mesh or a smearing of 0.04 eV changed the resistivity by at most 2%, and a cell of half the size by at most 4% (or 5% for one very weak scatterer). On 28 impurities' places, about twice as many fresh starts of the same kinds found nothing lower by more than about 0.01 eV, but other kinds of start often did. The functionals' spread is no bound on the error. Where H, B, C, N, O, F, P, S, Cl or Ar stands for a host atom, it was also searched from farther off that site. That found a lower form or pair at about one site in five, as their records say. Other guests had that search only in a few roomy hosts. About 600 of the searched sites also had a wider search in VASP, which led to a still lower form or pair at about 4% of them, so some of the rest probably have one too.", "lab check": "This method passed its lab check on elemental metals. The main method differed from the measured residual resistivities of 67 solutes and vacancies, in 12 elemental metals, by 30% on average, where our limit for passing is 35%. The 6 vacancies were off by a factor of 1.6 on average (5 too high), and the 12 solutes in cobalt by a factor of 1.6 on average (11 too low). The worst was a magnetic solute, too low by a factor of 4.9 in r²SCAN, but within a quarter in three other functionals. The main method differed from 6 less certain values, among them Ru's only two, by a factor of 2.3 on average. We found no measurement for Rh, Ir or a compound.", "host": {"formula": "Mo", "structure": "bcc", "space group": "Im-3m (229)", "a, b and c in r²SCAN, Å": [3.151, 3.151, 3.151]}, "defects": [{"defect": "Ti on the Mo site", "the added resistivity in the dilute limit, in µΩ·cm per at.%, as a mean over directions": {"r²SCAN": 0.723, "PBEsol": 0.653, "RPBE": 0.7, "LAK": 0.832}, "the methods' range, as % of their mean": 25, "that resistivity from the small cell, in r²SCAN": {"relaxed": 0.698, "with the host's atoms left on their sites": 0.618}, "the relaxed defect, in r²SCAN": {"nearest atoms' distances from it, Å (and those of their sites in the perfect crystal)": ["8 Mo at 2.74 (2.73)", "6 Mo at 3.14 (3.15)"], "largest move of a host atom, Å": 0.01, "swelling of the crystal at a fixed number of sites, Å³, from the stress": -0.3, "Bader charge, e": 1.21}, "search": {"starts": 1}}], "series": ["The resistivity of Ti in place of an atom in conductors for wiring", "The resistivity of foreign atoms on the Mo site of Mo"], "structures, in r²SCAN": {"crystal": {"primitive vectors, Å": [[-1.5755, 1.5755, 1.5755], [1.5755, -1.5755, 1.5755], [1.5755, 1.5755, -1.5755]], "atoms, Å": ["Mo 0 0 0"], "supercell, in primitive vectors": [[6, 0, 0], [0, 6, 0], [0, 0, 6]]}, "Ti on the Mo site": {"place in the crystal, Å": [0.0, 0.0, 0.0], "nearest atoms, from there": ["Ti 0 0 0", "Mo 1.583 1.583 -1.583", "Mo -1.583 -1.583 1.583", "Mo 1.583 -1.583 1.583", "Mo -1.583 1.583 -1.583", "Mo -1.583 1.583 1.583", "Mo 1.583 1.583 1.583", "Mo 1.583 -1.583 -1.583", "Mo -1.583 -1.583 -1.583", "Mo 3.14 0 0", "Mo -3.14 0 0", "Mo 0 3.14 0", "Mo 0 0 3.14", "Mo 0 -3.14 0", "Mo 0 0 -3.14", "Mo 0 -3.153 3.153", "Mo 0 3.153 -3.153", "Mo -3.153 0 3.153", "Mo 3.153 3.153 0", "Mo 3.153 0 3.153", "Mo -3.153 3.153 0", "Mo 0 3.153 3.153", "Mo 0 -3.153 -3.153", "Mo 3.153 0 -3.153", "Mo 3.153 -3.153 0", "Mo -3.153 0 -3.153", "Mo -3.153 -3.153 0"]}}, "run_times": ["r²SCAN relaxation of the perfect crystal in our DFT code (1 atoms): 5 s on 8 vCPUs (AMD EPYC).", "r²SCAN relaxations from several starts, without symmetry, in our DFT code (64 atoms): 748 s on 16 vCPUs (AMD EPYC).", "r²SCAN search for lower electronic states in our DFT code (64 atoms): 1,021 s on 16 vCPUs (AMD EPYC).", "PBEsol stresses of the perfect crystal, for its volume, in our DFT code (1 atoms): 10 s on 8 vCPUs (AMD EPYC).", "PBEsol search for lower electronic states in our DFT code (64 atoms): 146 s on 16 vCPUs (AMD EPYC).", "RPBE stresses of the perfect crystal, for its volume, in our DFT code (1 atoms): 6 s on 8 vCPUs (AMD EPYC).", "RPBE search for lower electronic states in our DFT code (64 atoms): 434 s on 16 vCPUs (AMD EPYC).", "r²SCAN relaxation in our DFT code (216 atoms): 156 s on 16 vCPUs (AMD EPYC).", "r²SCAN residual resistivity in our DFT code, 3 runs (64 to 216 atoms): 63 to 625 s each on 16 vCPUs (AMD EPYC).", "PBEsol residual resistivity in our DFT code (216 atoms): 416 s on 16 vCPUs (AMD EPYC).", "RPBE residual resistivity in our DFT code (216 atoms): 494 s on 16 vCPUs (AMD EPYC).", "LAK stresses of the perfect crystal, for its volume, in our DFT code (1 atoms): 7 s on 8 vCPUs (AMD EPYC).", "LAK residual resistivity in our DFT code, in which at least one calculation stopped for want of memory: 441 s on 16 vCPUs (AMD EPYC).", "LAK residual resistivity in our DFT code (216 atoms): 35 s on one H200.", "r²SCAN single point on the perfect supercell in our DFT code, 2 runs (64 to 216 atoms): 11 to 58 s each on 16 vCPUs (AMD EPYC).", "PBEsol single point on the perfect supercell in our DFT code (216 atoms): 51 s on 16 vCPUs (AMD EPYC).", "RPBE single point on the perfect supercell in our DFT code (216 atoms): 58 s on 16 vCPUs (AMD EPYC).", "r²SCAN stresses of the perfect crystal, for its volume, in our DFT code (1 atoms): 6 s on 8 vCPUs (AMD EPYC)."]}